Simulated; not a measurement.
{"formula": "BaAu6Al", "space_group": "P4/mmm", "property": "Bader charges", "method": {"name": "r²SCAN, with Bader's analysis of the density", "program": "our DFT code", "known_error": "In our tests on over 100 crystals, our DFT code's and VASP's mean charges of an element differed by 0.01 e in the median, and by about 0.3 e at most, in perchlorates, where our DFT code's match a calculation with all the electrons."}, "notes": ["Sites are numbered by element in the order of the structure's list, and are given only where an element's atoms differ by 0.05 e or more.", "A Bader charge is not an oxidation state: in a salt it's usually smaller, and in an alloy it also counts how the atoms share the space.", "Our own script averages the atoms' charges, and gives any maximum of the density on a bond between two like atoms of a non-metal or metalloid to those atoms.", "Electrons between the atoms, as in an electride, count as an atom's unless the density has a maximum there.", "The values leave out spin–orbit coupling."], "caution": "The crystal's structure or ground state is in some doubt; see the notes after the results.", "values": {"mean_charges_e": {"Ba": 1.38, "Au": -0.57, "Al": 2.07}, "charges_of_unlike_sites_e": {"Au1": -0.5, "Au2": -0.61}, "mean_basin_volumes_Å3": {"Ba": 24.9, "Au": 24.0, "Al": 5.7}}, "structure": {"cell": {"a": 4.303, "c": 9.416}, "sites": [["Ba", "1a", 0, 0, 0], ["Au", "2h", 0.5, 0.5, 0.1443], ["Au", "4i", 0, 0.5, 0.3438], ["Al", "1b", 0, 0, 0.5]], "relaxed_in": "r²SCAN", "starting_structure": "a calculated one from the Alexandria database"}, "ground_state": {"method": "r²SCAN", "program": "our DFT code", "energy_above_hull_meV_per_atom": 87, "magnetic_order": "none"}, "notes_on_the_results": {"notes": ["The remaining notes are on the crystal's structure and ground state.", "Another structure of this formula, one from Alexandria in space group R-3m, lies 36 meV per atom below the crystal."]}, "run_times": {"this_property": ["Our DFT code, r²SCAN single point with Bader charges (8 atoms, 512 k-points): 34 s on 4 vCPUs (Intel Xeon)."]}}